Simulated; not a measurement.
{"formula": "Li2AgPtF8", "space_group": "Cmmm", "property": "relaxed structure and formation energy", "method": {"name": "r²SCAN", "program": "our DFT code", "known_error": "On oxides and halides in our tests, it missed measured formation enthalpies by 0.07 eV per atom and volumes by 1% on average. Its competing phases and elements may have used any of our builds. Put on one zero, their energies agreed within 0.13 meV per atom in nine of ten, but about one magnetic run in fifty ended in another state."}, "notes": ["A learned potential took the relaxation's first steps, and DFT finished it. No distortion of lower symmetry was looked for, except any that an order of spins or orbitals brings, so the crystal may be unstable against one.", "The values with spin–orbit coupling rest on a further run, with no atom moved and the spins started along c. All the others leave it out. In our tests on six compounds, our DFT code and VASP differed by 0.01 eV per atom on average in the coupling's effect on the formation energy.", "The hull is built from a list of measured and predicted phases of these elements, in the same method. Most of those were relaxed by a learned potential and then loosely by DFT, which in a few left the potential's cell as it was.", "In our tests the cohesive energies of 22 transition metals missed by 0.4 eV per atom on average, and a compound carries its elements' errors in proportion.", "A label such as F1 counts that element's sites, in the structure's order.", "The formation energy is relative to bcc Li, fcc Ag, fcc Pt and F₂ molecules.", "Our list of phases has no other structure of this formula, so none was compared.", "Its gap is called direct or indirect in the zone of the magnetic cell, which is twice as large as the crystal's primitive cell and folds its bands.", "r²SCAN can choose the wrong magnetic order, or give one to a crystal that really has none."], "caution": "Some of these results are doubtful; see the notes after them.", "structure": {"cell": {"a": 6.508, "b": 6.573, "c": 6.745}, "sites": [["Li", "4k", 0, 0, 0.2376], ["Ag", "2b", 0.5, 0, 0], ["Pt", "2c", 0.5, 0, 0.5], ["F", "4g", 0.1882, 0, 0], ["F", "4h", 0.2018, 0, 0.5], ["F", "8n", 0, 0.3021, 0.2862]], "relaxed_in": "r²SCAN", "before_relaxation": {"source": "a calculated one from the Alexandria database", "space_group": "Cmmm", "cell": {"a": 6.611, "b": 6.789, "c": 6.855}, "sites": [["Li", "4k", 0, 0, 0.2389], ["Ag", "2b", 0.5, 0, 0], ["Pt", "2c", 0.5, 0, 0.5], ["F", "4g", 0.187, 0, 0], ["F", "4h", 0.2017, 0, 0.5], ["F", "8n", 0, 0.3046, 0.2875]]}}, "values": {"formation_energy_eV_per_atom": -2.055, "energy_above_hull_meV_per_atom": 40, "cohesive_energy_eV_per_atom": 3.62, "band_gap_eV": 1.14, "gap_is_direct": false, "least_direct_gap_eV": 1.18, "density_g_per_cm3": 5.4, "volume_Å3_per_atom": 12.02, "magnetic_order": "antiferromagnetic", "kind_of_order_is_decided_in_this_method": true, "net_moment_μB_per_formula_unit": 0.0, "formation_energy_with_spin_orbit_eV_per_atom": -2.068, "band_gap_with_spin_orbit_eV": 1.1, "dimensions_of_bonding": 3, "is_polar": false, "nearest_neighbours_Å": {"Pt–F": 1.94, "Li–F": 2.01, "Ag–F": 2.03}, "neighbours": {"Li": "6 F (2 at 2.01, 2 at 2.02 and 2 at 2.20 Å) [LiF₆ octahedron, angles 73 to 106°]", "Ag": "6 F (2 at 2.03 and 4 at 2.33 Å, the nearest two 180° apart) [AgF₆ octahedron, uneven bonds, angles 68 to 112°]", "Pt": "6 F at 1.94 Å [PtF₆ octahedron, angles 84 to 96°]", "F1": "2 Li at 2.02 Å and 1 Ag at 2.03 Å", "F2": "1 Pt at 1.94 Å and 2 Li at 2.20 Å", "F3": "1 Pt at 1.94 Å, 1 Li at 2.01 Å and 1 Ag at 2.33 Å"}, "shortest_distances_of_other_pairs_Å": {"Li–Li": 3.2, "Ag–Pt": 3.37, "Li–Ag": 3.63, "Li–Pt": 3.7}, "lowest_mixture_of_other_formulas": [{"formula": "Li2PtF6", "space_group": "P4_2/mnm", "share_of_atoms": 0.75, "formation_energy_eV_per_atom": -2.35, "structure_is_from": "the Materials Project"}, {"formula": "AgF2", "space_group": "Pbca", "share_of_atoms": 0.25, "formation_energy_eV_per_atom": -1.328, "structure_is_from": "the Materials Project"}], "energy_above_that_mixture_meV_per_atom": 40}, "notes_on_the_results": {"notes": ["Through its 6 F, Li shares edges with 2 Li, and corners with 4 Ag and 4 Pt. Through its 6 F, Ag shares edges with 2 Pt, and corners with 8 Li. Through its 6 F, Pt shares edges with 2 Ag, and corners with 8 Li.", "Without a U, the gap in r²SCAN of a compound with moments on an open d shell can be several times too narrow."]}, "run_times": {"relaxation_and_ground_state": ["The learned potential PET-MAD, first guess at the structure, which DFT may not use (12 atoms): 10 s on 4 vCPUs (AMD EPYC).", "Our DFT code, r²SCAN single point, 10 runs: from 8 s (12 atoms, 96 k-points, light settings) to 43 s (12 atoms, 256 k-points, spin-polarised) on 4 vCPUs (Intel Xeon), summing to 3.9 min.", "Our DFT code, r²SCAN single point, 3 runs (24 atoms, spin-polarised): from 9 s (128 k-points) to 15 s (48 k-points, light settings) on 16 vCPUs, summing to 35 s.", "Our DFT code, r²SCAN relaxation (12 atoms, 144 k-points, spin-polarised, 7 steps): 17 s on 16 vCPUs (Intel Xeon).", "Our DFT code, r²SCAN single point with band energies, 4 runs (24 atoms, spin-polarised): from 4 s (24 k-points, bands at 13 k-points) to 37 s (128 k-points, bands at 27 k-points) on 16 vCPUs, summing to 89 s.", "Our DFT code, r²SCAN+SOC single point with band energies (24 atoms, 24 k-points, bands at 13 k-points): 26 s on 16 vCPUs (AMD EPYC).", "Together these used 61 vCPU-minutes."]}}